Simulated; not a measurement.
{"formula": "Nb3Te2", "space_group": "I4/mmm", "property": "electron–phonon coupling and superconductivity", "method": {"name": "Harmonic phonons and their coupling to the electrons by linear response in r²SCAN, without spin–orbit coupling, and then the isotropic Eliashberg equations, with an assumed μ* of 0.13, the conventional value (arXiv:cond-mat/9604124), which we take at the phonons' root mean square energy", "program": "dft", "known_error": "In our tests on 39 superconductors it gave 0.3 to 5.5 times the measured transition temperature, and typically 1.3 times, on 20 its λ was typically 1.5 times the value inferred from experiment, and a few metals that hardly superconduct, or don't, got transitions of up to 12 K."}, "notes": ["The mesh of phonons stands for a supercell 19 Å wide. The electrons' smearing of 0.4 eV, with which the phonons were calculated, can hide a weak charge-density wave. For the sums over the Fermi surface, the phonons and their coupling were interpolated onto a much denser mesh.", "Our own script gets the gap at 0 K, which is Δ and not 2Δ, from the isotropic transition by Mitrović's fit, the coherence length from that gap, and the penetration depth from λ and the plasma energy, as means over directions for a crystal without defects."], "values": {"electron_phonon_coupling_lambda": 0.51, "lambda_by_the_element_that_moves": {"Nb": 0.3, "Te": 0.21}, "three_lowest_branches_share_of_lambda_percent": 27, "most_strongly_coupled_share_of_the_zone_that_gives_half_of_lambda_percent": 33, "superconducting_temperature_K": 1.1, "superconducting_temperature_at_other_mu_star_K": {"0.10": 2.0, "0.16": 0.59}, "superconducting_temperature_anisotropic_K": 1.5, "superconducting_temperature_by_mcmillans_formula_K": 1.3, "superconducting_temperature_by_allen_and_dynes_formula_K": 1.4, "superconducting_gap_meV": 0.17, "gap_spread_percent": 84, "london_penetration_depth_nm": 59, "coherence_length_nm": 450, "sommerfeld_coefficient_with_phonon_enhancement_mJ_per_K2_per_mol_of_formula_units": 8.5, "states_of_both_spins_at_fermi_level_per_eV_per_atom": 0.48, "plasma_energy_eV": 4.1, "root_mean_square_fermi_speed_1e6_m_per_s": 0.56, "coupling_weighted_logarithmic_mean_phonon_energy_meV": 14, "coupling_weighted_root_mean_square_phonon_energy_meV": 17, "lambda_times_mean_square_phonon_energy_meV2": 150, "phonon_energy_below_which_half_of_lambda_lies_meV": 16, "highest_phonon_energy_meV": 33}, "structure": {"cell": {"a": 3.503, "c": 18.376}, "sites": [["Nb", "2a", 0, 0, 0], ["Nb", "4e", 0, 0, 0.4179], ["Te", "4e", 0, 0, 0.1623]], "relaxed_in": "r²SCAN+rVV10", "starting_structure": "a calculated one from the Open Quantum Materials Database"}, "ground_state": {"method": "r²SCAN+rVV10", "program": "dft", "energy_above_hull_meV_per_atom": 0, "magnetic_order": "none"}, "notes_on_the_results": {"notes": ["The values aren't for the structure given, but for the one to which it relaxes again in r²SCAN without dispersion forces, where its volume is 3.5% larger and its cell's proportions change by 3%.", "The anisotropic transition temperature is from equations that let the gap vary over the Fermi surface, and follow the density of states away from the Fermi level. At a quarter of that temperature, the middle 90% of the states at the Fermi level have gaps of 0.12 to 0.29 meV, a spread of 84% of their mean.", "With an eighth of the points on the mesh for the Fermi surface, λ comes out 2% higher, and the transition 0.1 K higher. The full mesh's density of states is within 3% of the converged one. There were 2 runs, in which the phonons' mesh, the k-points and the Fermi surface's mesh stood for supercells of the following widths. At 16, 31 and 94 Å, some phonons came out imaginary between the calculated wavevectors. The run at 19, 38 and 113 Å gave this result. Since another run had very soft or imaginary phonons, the crystal may be nearly unstable, and the result is rougher than usual. The phonons were calculated directly at none of the wavevectors that would double the primitive cell, so an instability there could be missed."]}, "run_times": {"this_property": ["r²SCAN single point (5 atoms, 100 k-points): 6 s on 4 vCPUs (Intel Xeon Platinum 8259CL).", "r²SCAN relaxation, 2 runs (5 atoms): 6 s (324 k-points, 6 steps) and 15 s (800 k-points, 5 steps) on 4 vCPUs.", "r²SCAN DFPT electron–phonon coupling with its ground state, Boltzmann resistivity and Eliashberg equations, stopped early after an imaginary phonon (5 atoms, 200 k-points, 25-point q-mesh): 43 min on 16 vCPUs (AMD EPYC).", "r²SCAN DFPT electron–phonon coupling with its ground state, Boltzmann resistivity and Eliashberg equations (5 atoms, 392 k-points, 49-point q-mesh, 10,584-point fine k- and q-mesh): 6.6 h on 60 vCPUs (Intel Xeon).", "Together these used 406 vCPU-hours."]}}